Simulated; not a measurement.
{"formula": "K2ErIO6", "space_group": "R-3m", "property": "effective masses", "method": {"name": "r²SCAN without spin–orbit coupling or phonons, as the bare bands' conductivity masses, averaged over each edge's carriers at 300 K", "program": "Our DFT code and BoltzTraP2 26.3.1"}, "notes": ["A carrier's mass is the harmonic mean over directions.", "The distance to the next band is the least at one k-point, among the states within 0.1 eV of the edge.", "Real 4f levels, which are left out, can lie within the gap, and then take the place of a band edge.", "Values are capped at 50 mₑ. A heavier mass is only rough, and the interpolation's noise can make it far too light.", "The remaining notes are on the crystal's structure and ground state.", "Er is calculated as trivalent, with its 4f electrons held in the core, so their moment and levels are left out. Its PAW file is pslibrary's, regenerated with an added f projector that was set by agreement with VASP.", "The gap in r²SCAN is usually too narrow, but the 4f levels that are left out, above all Pr's and Tb's, can really lie inside a wide gap, and make the real one narrower still.", "The ground state's values with spin–orbit coupling are our DFT code's without it, plus the changes that VASP finds in r²SCAN, since our DFT code can't add it with our PAW files that hold 4f electrons in the core."], "caution": "Some of these results are doubtful; see the notes after them.", "structure": {"cell": {"a": 6.011, "c": 29.454}, "sites": [["K", "6c", 0, 0, 0.1344], ["K", "6c", 0, 0, 0.2673], ["Er", "6c", 0, 0, 0.4006], ["I", "3a", 0, 0, 0], ["I", "3b", 0, 0, 0.5], ["O", "18h", 0.1435, 0.8565, 0.4608], ["O", "18h", 0.1471, 0.8529, 0.0366]], "relaxed_in": "r²SCAN", "starting_structure": "a calculated one from the Alexandria database"}, "values": {"electron_mass_mₑ": 0.84, "electron_masses_by_direction_mₑ": {"in the ab plane": 1.1, "along c": 0.6}, "electron_density_of_states_mass_mₑ": 0.83, "effective_density_of_conduction_states_at_300_K_per_cm3": 1.9e+19, "conduction_bottom_at": "Γ", "distance_to_the_next_conduction_band_eV": 0.98, "hole_mass_mₑ": 5.0, "hole_masses_by_direction_mₑ": {"in the ab plane": 3.4, "along c": "over 50"}, "hole_density_of_states_mass_mₑ": 4.7, "effective_density_of_valence_states_at_300_K_per_cm3": 2.6e+20, "valence_top_at": "Γ", "distance_to_the_next_valence_band_eV": 0.37}, "ground_state": {"method": "r²SCAN", "program": "our DFT code", "energy_above_hull_meV_per_atom": 0, "magnetic_order_without_4f_moments": "none"}, "notes_on_the_results": {"notes": ["Holes, whose edge lies at Γ: 3.40 mₑ in the ab plane and 100 along c, with a harmonic mean of 5.02. Their density-of-states mass, with all bands and valleys, is 4.72 mₑ. At the edge's own wavevector, the next band lies 0.43 eV lower. Among the states within 0.1 eV of the edge, that vertical distance falls to about 0.37 eV."], "on_the_method": {"known_error": "We have no test on bands as narrow as its holes', whose masses depend strongly on the functional, and whose real carriers often hop as small polarons."}}, "run_times": {"this_property": ["Our DFT code, r²SCAN single point with band energies (20 atoms, 32 k-points, bands at 28 k-points): 7 s on 4 vCPUs (AMD EPYC).", "Our DFT code, r²SCAN single point with band energies, 4 runs (20 atoms, 32 k-points): from 5 s (bands at 64 k-points) to 23 s (bands at 320 k-points) on 16 vCPUs, summing to 51 s.", "BoltzTraP2, band interpolation and Boltzmann transport (20 atoms, 4 bands, 123 irreducible k-points): 3 s on 4 vCPUs (Intel Xeon).", "Together these used 14 vCPU-minutes."]}}